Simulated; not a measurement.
{"formula": "Ga2SiSe", "space_group": "I-42d", "property": "electronic permittivity and Born charges", "method": {"name": "HSE06 perturbation theory, with the ions held, on the structure from r²SCAN", "program": "dft", "known_error": "In our tests of HSE06 on 19 crystals without moments, the electronic permittivity was typically 2% from the measured one, and at worst 35% too low."}, "notes": ["Those differ slightly, which adds to the error of any difference between the runs, and can by itself fail a check.", "The indices and the reflectance, at normal incidence, hold well below the gap and above the vibrations, and the polarisability is by Clausius and Mossotti's relation. A single permittivity is a mean over directions, and the single index and the reflectance follow from the mean electronic permittivity. The principal indices are listed lowest first, and the birefringence is their spread.", "Tensors have x along a and y in the plane of a and b, and a Born tensor is that of the atom at its site's listed position, with a row for each direction of the field.", "The structure's stability wasn't tested in HSE06.", "The remaining notes are on the crystal's structure and ground state.", "The gap in r²SCAN is typically 20 to 30% too narrow, by our tests."], "caution": "Some of these results are doubtful; see the notes after them.", "values": {"electronic_permittivity": 10.3, "refractive_index": 3.21, "principal_refractive_indices": [3.194, 3.194, 3.249], "birefringence": 0.056, "reflectance_below_the_gap": 0.276, "electronic_polarisability_Å3_per_formula_unit": 16.7, "electronic_permittivity_tensor": [[10.2, 0, 0], [0, 10.2, 0], [0, 0, 10.6]], "born_charges_e": [{"site": "Ga", "mean": 2.04, "tensor": [[2.13, 0, 0], [0, 2.02, -0.34], [0, -0.2, 1.99]]}, {"site": "Si", "mean": -1.23, "tensor": [[-1.25, -0.01, 0], [0.01, -1.25, 0], [0, 0, -1.19]]}, {"site": "Se", "mean": -2.86, "tensor": [[-2.9, 0.01, 0], [-0.01, -2.9, 0], [0, 0, -2.78]]}]}, "structure": {"cell": {"a": 5.679, "c": 11.481}, "sites": [["Ga", "8d", 0.2233, 0.25, 0.125], ["Si", "4a", 0, 0, 0], ["Se", "4b", 0, 0, 0.5]], "relaxed_in": "r²SCAN", "starting_structure": "a calculated one from the Alexandria database"}, "ground_state": {"method": "r²SCAN", "program": "dft", "energy_above_hull_meV_per_atom": 37, "magnetic_order": "none"}, "notes_on_the_results": {"notes": ["The field's first k-mesh was too coarse, so HSE06's response is from a finer one.", "Where the gap without exact exchange is narrow or closed, as it is here, HSE06's electronic permittivity can be far off."]}, "run_times": {"this_property": ["HSE06 single point (8 atoms, 75 k-points): 22 s on 16 vCPUs (AMD EPYC).", "HSE06 DFPT permittivity and Born charges with their ground state, 2 runs (8 atoms): 8.6 min (75 k-points) and 21 min (6×6×6 k-mesh, 6×6×6 k-mesh for the field's response in a reduced basis, 10×10×10 k-mesh for the sum of the electric susceptibility, 3×3×3 k-mesh for the exact exchange in that response) on 32 vCPUs (AMD EPYC).", "r²SCAN DFPT permittivity and Born charges with their ground state (8 atoms, 75 k-points): 2.3 min on 4 vCPUs (AMD EPYC).", "r²SCAN DFPT permittivity and Born charges with their ground state (8 atoms, 147 k-points, further k-points of its own for the field's response): 35 s on 16 vCPUs (AMD EPYC).", "Together these used 16 vCPU-hours."]}}